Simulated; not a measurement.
{"formula": "Gd3IrGa2AlGe2", "space_group": "Amm2", "property": "orbital make-up of the electronic states", "method": {"name": "r²SCAN, with Löwdin's projections of the states", "program": "our DFT code", "known_error": "In our tests on 61 crystals, our DFT code and VASP agreed within 0.05 eV on a centre and 1 point on a share nine times in ten, but another choice of orbitals often changes a share by 10 to 60% of itself, and typically moves a centre by 0.1 eV, or by 0.3 for an early metal's d and 0.7 for a metal's p."}, "notes": ["Our DFT code projects the states on free atoms' orbitals, made orthogonal by Löwdin's method, and our own script averages over energy, so counts and shares are approximate.", "A shell's centre is the mean energy of the middle 80% of its filled states, over all its element's atoms, and its marks are the means around their 10% and 90% points. Its count includes its share of the bonds, so a formally empty shell has one too.", "r²SCAN puts Gd's filled 4f states about 3 eV too high, and its empty ones too low.", "Energies are from the Fermi level, and states are counted down to −12 eV, or −17 for Gd 5d, Ga 4s, Ga 4p, Al 3p, Ge 4s and Ge 4p. A shell may have gaps between its marks, so its centre is a mean and needn't be a level. Weight in a distant band can pull a mark far out, and the centre too.", "Densities of states are of both spins, and are converged to about 5%, except beside narrow peaks and in dips. Those at the Fermi level are averaged over about 0.1 eV, so beside a steep edge they take in its tail.", "The rest of the states lies in shells that aren't named, such as most elements' outer s, or in no orbital, as between the atoms. Most metals' empty p shells aren't projected on, so their neighbours' counts and shares take in part of that weight.", "The d shell of Gd is wide enough to take in part of the neighbours' states, so its weight in the filled states and at the Fermi level can be too high.", "These states are calculated without spin–orbit coupling, which would split Gd 4f and Ir 5d.", "The remaining notes are on the crystal's structure and ground state.", "r²SCAN can choose the wrong magnetic order in a metal."], "caution": "The crystal's structure or ground state is in some doubt; see the notes after the results.", "structure": {"cell": {"a": 4.241, "b": 12.186, "c": 6.977}, "sites": [["Gd", "2a", 0, 0, 0], ["Gd", "4d", 0, 0.2073, 0.3855], ["Ir", "2a", 0, 0, 0.583], ["Ga", "4e", 0.5, 0.115, 0.7024], ["Al", "2b", 0.5, 0, 0.3653], ["Ge", "4e", 0.5, 0.1646, 0.0923]], "relaxed_in": "r²SCAN", "starting_structure": "a calculated one from the Open Quantum Materials Database"}, "values": {"filled_shells": {"Gd 5d": {"electrons_per_atom": 2.2, "centre_eV": -2.87, "lower_mark_eV": -7.7, "upper_mark_eV": -0.6}, "Gd 4f": {"electrons_per_atom": 7.0, "centre_eV": -5.37, "lower_mark_eV": -5.4, "upper_mark_eV": -5.3}, "Ir 5d": {"electrons_per_atom": 8.0, "centre_eV": -3.12, "lower_mark_eV": -4.8, "upper_mark_eV": -1.8}, "Ga 4s": {"electrons_per_atom": 1.1, "centre_eV": -7.09, "lower_mark_eV": -9.9, "upper_mark_eV": -2.9}, "Ga 4p": {"electrons_per_atom": 2.1, "centre_eV": -3.62, "lower_mark_eV": -8.4, "upper_mark_eV": -1.0}, "Al 3p": {"electrons_per_atom": 2.0, "centre_eV": -3.82, "lower_mark_eV": -8.7, "upper_mark_eV": -1.0}, "Ge 4s": {"electrons_per_atom": 1.3, "centre_eV": -8.97, "lower_mark_eV": -10.2, "upper_mark_eV": -5.0}, "Ge 4p": {"electrons_per_atom": 2.9, "centre_eV": -2.86, "lower_mark_eV": -5.8, "upper_mark_eV": -1.4}}, "states_at_the_fermi_level_per_eV_per_atom": 0.23, "mean_states_per_eV_per_atom_in_ranges_from_the_fermi_level": {"−1.5 to 0 eV": 0.36, "−0.3 to 0 eV": 0.24, "0 to 0.3 eV": 0.27, "0 to 1.5 eV": 0.66}, "shares_at_the_fermi_level_percent": {"Gd 5d": 59, "Ga 4p": 11, "Ge 4p": 8, "Ir 5d": 7, "Gd 4f": 5, "Al 3p": 4, "Ga 4s": 1, "Ge 4s": 1, "the rest": 5}, "states_at_the_fermi_level_per_eV_per_atom_of_its_element": {"Gd 5d": 0.4, "Gd 4f": 0.034, "Ir 5d": 0.14, "Ga 4s": 0.01, "Ga 4p": 0.11, "Al 3p": 0.09, "Ge 4s": 0.009, "Ge 4p": 0.077}}, "ground_state": {"method": "r²SCAN", "program": "our DFT code", "energy_above_hull_meV_per_atom": 9, "magnetic_order": "antiferromagnetic", "kind_of_order_is_decided_in_this_method": false}, "notes_on_the_results": {"notes": ["Within 1.5 eV of the Fermi level the density of states, per eV and atom and averaged over about 0.1 eV, is highest (2.40) at the upper end of that range. Within 1.5 eV of the Fermi level it is lowest (0.23) at the Fermi level.", "The remaining notes are on the crystal's structure and ground state.", "The magnetic order is undecided, since the lowest states are too close to rank with confidence."]}, "run_times": {"this_property": ["Our DFT code, r²SCAN single point with density of states (18 atoms, 180 k-points, 968-point k-mesh for the density of states, spin-polarised): 4.3 min on 16 vCPUs (Intel Xeon)."]}}